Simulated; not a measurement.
{"formula": "LiTl2Rh3F12", "space_group": "R-3m", "property": "effective masses", "method": {"name": "r²SCAN without spin–orbit coupling or phonons, as the bare bands' conductivity masses, averaged over each edge's carriers at 300 K", "program": "The DFT code and BoltzTraP2 26.3.1"}, "notes": ["A carrier's mass is the harmonic mean over directions.", "The distance to the next band is the least at one k-point, among the states within 0.1 eV of the edge.", "Spin–orbit coupling on its heavy atoms can change the masses markedly.", "Values are capped at 50 mₑ. A heavier mass is only rough, and the interpolation's noise can make it far too light.", "Coordinates of k are in the reciprocal axes of the conventional cell.", "The remaining notes are on the crystal's structure and ground state.", "In our tests on compounds of Rh, Ir, Pd, Pt or Au with oxygen or a halogen, the gap in r²SCAN was typically 30 to 50% narrower than HSE06's, which may itself be too wide."], "caution": "Some of these results are doubtful; see the notes after them.", "structure": {"cell": {"a": 7.2, "c": 18.019}, "sites": [["Li", "3a", 0, 0, 0], ["Tl", "6c", 0, 0, 0.3493], ["Rh", "9d", 0.5, 0, 0.5], ["F", "18h", 0.1366, 0.8634, 0.1938], ["F", "18h", 0.1361, 0.8639, 0.9401]], "relaxed_in": "r²SCAN", "starting_structure": "a calculated one from the Alexandria database"}, "values": {"electron_mass_mₑ": 7.2, "electron_masses_by_direction_mₑ": {"in the ab plane": 4.8, "along c": "over 50"}, "electron_density_of_states_mass_mₑ": 18, "effective_density_of_conduction_states_at_300_K_per_cm3": 2e+21, "conduction_bottom_at": "zone-boundary point k = (0, 0, 1.5)", "distance_to_the_next_conduction_band_eV": 0.0, "hole_mass_mₑ": 6.3, "hole_masses_by_direction_mₑ": {"in the ab plane": 4.5, "along c": 27}, "hole_density_of_states_mass_mₑ": 5.9, "effective_density_of_valence_states_at_300_K_per_cm3": 3.6e+20, "valence_top_at": "zone-boundary point k = (0, 0, 1.5)", "distance_to_the_next_valence_band_eV": 0.07}, "ground_state": {"method": "r²SCAN", "program": "dft", "energy_above_hull_meV_per_atom": 18, "magnetic_order": "none"}, "notes_on_the_results": {"notes": ["Electrons, whose edge lies at the zone-boundary point k = (0, 0, 1.5): 4.83 mₑ in the ab plane and 600 along c, with a harmonic mean of 7.21. Their density-of-states mass, with all bands and valleys, is 18.2 mₑ. Two bands meet at the edge, to within 5 meV.", "With spin–orbit coupling the conduction bottom is at Γ, so the electrons' masses may differ from these.", "The gap of these bands, 1.67 eV, is well under HSE06's with spin–orbit coupling, 3.36, but HSE06 can overstate the gaps of such compounds, so either may be the nearer."], "on_the_method": {"known_error": "We have no test on bands as narrow as its electrons' and holes', whose masses depend strongly on the functional, and whose real carriers often hop as small polarons."}}, "run_times": {"this_property": ["r²SCAN single point with band energies, 2 runs (18 atoms, 50 k-points): 10 s (bands at 1 k-point) and 20 s (bands at 32 k-points) on 4 vCPUs (Intel Xeon).", "r²SCAN single point with band energies, 3 runs (18 atoms, 50 k-points): from 18 s (bands at 181 k-points) to 44 s (bands at 320 k-points) on 16 vCPUs (Intel Xeon), summing to 91 s.", "BoltzTraP2, band interpolation and Boltzmann transport (18 atoms, 8 bands, 189 irreducible k-points): 6 s on 4 vCPUs (AMD EPYC).", "Together these used 27 vCPU-minutes."]}}